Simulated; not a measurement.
{"formula": "ZrBi3", "space_group": "Cmcm", "property": "orbital make-up of the electronic states", "method": {"name": "r²SCAN+rVV10, with Löwdin's projections of the states", "program": "our DFT code", "known_error": "In our tests on 61 crystals, our DFT code and VASP agreed within 0.05 eV on a centre and 1 point on a share nine times in ten, but another choice of orbitals often changes a share by 10 to 60% of itself, and typically moves a centre by 0.1 eV, or by 0.3 for an early metal's d and 0.7 for a metal's p."}, "notes": ["Our DFT code projects the states on free atoms' orbitals, made orthogonal by Löwdin's method, and our own script averages over energy, so counts and shares are approximate.", "A shell's centre is the mean energy of the middle 80% of its filled states, over all its element's atoms, and its marks are the means around their 10% and 90% points. Its count includes its share of the bonds, so a formally empty shell has one too.", "Energies are from the Fermi level, and states are counted down to −17 eV. A shell may have gaps between its marks, so its centre is a mean and needn't be a level. Weight in a distant band can pull a mark far out, and the centre too.", "Densities of states are of both spins, and are converged to about 5%, except beside narrow peaks and in dips. Those at the Fermi level are averaged over about 0.1 eV, so beside a steep edge they take in its tail.", "The rest of the states lies in shells that aren't named, such as most elements' outer s, or in no orbital, as between the atoms. Most metals' empty p shells aren't projected on, so their neighbours' counts and shares take in part of that weight.", "These states are calculated without spin–orbit coupling, which would split Bi 6p."], "values": {"filled_shells": {"Zr 4d": {"electrons_per_atom": 3.2, "centre_eV": -1.97, "lower_mark_eV": -6.6, "upper_mark_eV": -0.5}, "Bi 6s": {"electrons_per_atom": 1.8, "centre_eV": -11.04, "lower_mark_eV": -12.8, "upper_mark_eV": -7.2}, "Bi 6p": {"electrons_per_atom": 3.2, "centre_eV": -2.89, "lower_mark_eV": -6.3, "upper_mark_eV": -0.8}}, "states_at_the_fermi_level_per_eV_per_atom": 0.44, "mean_states_per_eV_per_atom_in_ranges_from_the_fermi_level": {"−1.5 to 0 eV": 0.59, "−0.3 to 0 eV": 0.4, "0 to 0.3 eV": 0.57, "0 to 1.5 eV": 0.6}, "shares_at_the_fermi_level_percent": {"Bi 6p": 54, "Zr 4d": 36, "Bi 6s": 6, "the rest": 4}, "states_at_the_fermi_level_per_eV_per_atom_of_its_element": {"Zr 4d": 0.64, "Bi 6s": 0.036, "Bi 6p": 0.32}}, "structure": {"cell": {"a": 4.102, "b": 10.854, "c": 9.984}, "sites": [["Zr", "4c", 0, 0.2277, 0.25], ["Bi", "4c", 0, 0.9362, 0.25], ["Bi", "8f", 0, 0.3612, 0.5289]], "relaxed_in": "r²SCAN+rVV10", "starting_structure": "a calculated one from the Alexandria database"}, "ground_state": {"method": "r²SCAN+rVV10", "program": "our DFT code", "energy_above_hull_meV_per_atom": 53, "magnetic_order": "none"}, "notes_on_the_results": {"notes": ["Within 1.5 eV of the Fermi level the density of states, per eV and atom and averaged over about 0.1 eV, is highest (0.82) at +1.25 eV. Within 1.5 eV of the Fermi level it is lowest (0.39) at −0.15 eV.", "The remaining notes are on the crystal's structure and ground state.", "Spin–orbit coupling takes the ground state's density of states at the Fermi level from 0.44 to 0.58 per eV per atom."]}, "run_times": {"this_property": ["Our DFT code, r²SCAN+rVV10 single point with density of states (8 atoms, 324 k-points, 2,023-point k-mesh for the density of states): 35 s on 16 vCPUs (AMD EPYC)."]}}